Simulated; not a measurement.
{"formula": "PdAgAl2", "space_group": "Fm-3m", "property": "plasma frequency and Fermi velocity", "method": {"name": "r²SCAN", "program": "The DFT code and BoltzTraP2 26.3.1", "known_error": "In our tests on 28 metals, its plasma frequencies missed the measured ones by 13% in the median and were mostly too high, most of all in the magnets Fe and FeSn, at 1.7 and 2.6 times the measured."}, "notes": ["BoltzTraP2 interpolated the bands from 286 irreducible k-points. The sums over the Fermi surface are at 300 K, without spin–orbit coupling. The plasma frequency is Drude's, unscreened. All electrons are taken to have one mean free path λ, which isn't calculated. Correlations that make electrons heavier are left out."], "structure": {"cell": {"a": 6.215}, "sites": [["Pd", "4a", 0, 0, 0], ["Ag", "4b", 0.5, 0.5, 0.5], ["Al", "8c", 0.25, 0.25, 0.25]], "relaxed_in": "r²SCAN", "starting_structure": "a calculated one from the Alexandria database"}, "values": {"plasma_frequency_eV": 7.68, "rms_fermi_velocity_1e5_m_per_s": 13.0, "resistivity_times_mean_free_path_1e-16_ohm_m2": 10.9}, "ground_state": {"method": "r²SCAN", "program": "dft", "energy_above_hull_meV_per_atom": 79, "magnetic_order": "none"}, "notes_on_the_results": {"notes": ["On their own k-mesh, these sums have 0.20 states per eV and atom at the Fermi level."]}, "run_times": {"this_property": ["r²SCAN single point with band energies, 5 runs (4 atoms, 9×9×9 k-mesh): from 8 s (bands at 56 k-points) to 11 s (bands at 120 k-points) on 4 vCPUs (Intel Xeon), summing to 47 s.", "BoltzTraP2, band interpolation and Boltzmann transport, 3 runs (4 atoms, 3 bands): from 5 s (56 irreducible k-points) to 7 s (286 irreducible k-points) on 4 vCPUs (AMD EPYC), summing to 18 s.", "Together these used 4.3 vCPU-minutes."]}}